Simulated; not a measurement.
{"formula": "SrCoF5", "space_group": "C2/c", "property": "electric field gradients and quadrupole couplings", "method": {"name": "r²SCAN+U (U = 2.3 eV on Co)", "program": "dft", "known_error": "In our tests on 74 crystals, none a known magnet or with a U, 83 quadrupole couplings lay typically 10% from the measured ones, but small ones can be far off, and in four salts with nearly degenerate d orbitals Fe's Mössbauer splittings were mostly 1.6 to 3 times too large."}, "notes": ["The gradients are for atoms at rest. Vzz is the tensor's principal value of largest size. A coupling is the size of eQVzz/h, for the isotope's tabulated quadrupole moment Q (Stone, IAEA, INDC(NDS)-0833, 2021). A site's number counts its element's sites in the structure's order.", "The gradients are those of the magnetic state, whose order, uneven filling of the orbitals or slight distortion can give a site a gradient or an asymmetry that the structure's symmetry forbids. Where it makes a site's atoms differ, the largest is given. An NQR line leaves out the hyperfine field of that order, which would split it.", "The remaining notes are on the crystal's structure and ground state.", "In our tests on five chlorides and bromides, the gap in r²SCAN with a U was up to 1.5 eV too narrow. We have tested no fluoride, whose gap may be several eV too narrow.", "r²SCAN+U can choose the wrong magnetic order, or give one to a crystal that really has none."], "caution": "The crystal's structure or ground state is in some doubt; see the notes after the results.", "structure": {"cell": {"a": 9.311, "b": 6.69, "c": 7.828, "beta": 114.82}, "sites": [["Sr", "4e", 0, 0.4514, 0.25], ["Co", "4a", 0, 0, 0], ["F", "4e", 0, 0.0664, 0.25], ["F", "8f", 0.0124, 0.2887, 0.9728], ["F", "8f", 0.2151, 0.0189, 0.6098]], "relaxed_in": "r²SCAN+U (U = 2.3 eV on Co)", "starting_structure": "a calculated one from the Alexandria database"}, "values": {"sites": {"Sr": {"Vzz_1e21_V_per_m2": -2.36, "asymmetry": 0.27, "isotope": "87Sr", "quadrupole_coupling_size_MHz": 17.4, "highest_NQR_line_MHz": 2.88}, "Co": {"Vzz_1e21_V_per_m2": 15.0, "asymmetry": 0.39, "Vzz_axis": "towards a neighbouring F", "isotope": "59Co", "quadrupole_coupling_size_MHz": 152, "highest_NQR_line_MHz": 32.1}, "F1": {"Vzz_1e21_V_per_m2": 11.4, "asymmetry": 0.19}, "F2": {"Vzz_1e21_V_per_m2": 7.4, "asymmetry": 0.14}, "F3": {"Vzz_1e21_V_per_m2": 8.72, "asymmetry": 0.1}}}, "ground_state": {"method": "r²SCAN+U", "program": "dft", "energy_above_hull_meV_per_atom": 0, "magnetic_order": "antiferromagnetic"}, "notes_on_the_results": {"notes": ["By Löwdin's projections, Co's d orbitals hold 6.69 electrons, and dxy + dx²−y² − (dxz + dyz)/2 − dz² is +0.74, with z along the axis of Vzz. These counts move charge from anions to cations, so they compare only between sites with like neighbours, and to about 0.03 electron. A positive imbalance makes Vzz more positive, but uneven p orbitals, which aren't counted, often outweigh it.", "The remaining notes are on the crystal's structure and ground state.", "Learned potentials relaxed some other structures of this formula and put them higher, and DFT didn't calculate them, so one may still be lower.", "The electrons with a U may settle in several states, and this is the lowest that a search found in this cell."]}, "run_times": {"this_property": ["r²SCAN+U single point with electric field gradients (14 atoms, 192 k-points, spin-polarised): 35 s on 16 vCPUs (AMD EPYC).", "r²SCAN+U single point (14 atoms, 192 k-points, spin-polarised): 56 s on 16 vCPUs (AMD EPYC).", "Together these used 24 vCPU-minutes."]}}